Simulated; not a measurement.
{"formula": "Bi2GeO5", "space_group": "Cmc2_1", "property": "core-level binding energy in X-ray photoemission", "of": {"line": "Bi 4f7/2"}, "method": {"name": "HSE06 without the valence electrons' spin–orbit coupling, with a core electron taken out of one atom in a supercell of 64 atoms, and the valence electrons relaxed (ΔSCF)", "program": "dft", "known_error": "In our tests without moments, this calculation in HSE06 put 15 measured lines of elements past Ti too low by 0.4 to 2.8 eV, so only differences between one element's crystals should be set against measurements."}, "notes": ["The hole leaves the supercell charged. The DFT code adds 0.44 eV for its periodic images, with the electrons' permittivity of 4.6 to 5.0 that it gives in r²SCAN.", "Counted from the valence band's top, an energy tells as much of that top as of the atom's charge, and a spectrum that is counted from the Fermi level would lie higher.", "The energies are the calculation's own, with no measured line to set their scale. In the supercell, the DFT code's search for a lower state of the electrons was off. Satellites, vibrations and surfaces are left out.", "The remaining notes are on the crystal's structure and ground state.", "With spin–orbit coupling a gap in r²SCAN is usually too narrow, so it needn't be nearer the real one than the gap without."], "caution": "The crystal's structure or ground state is in some doubt; see the notes after the results.", "structure": {"cell": {"a": 15.722, "b": 5.519, "c": 5.401}, "sites": [["Bi", "8b", 0.1684, 0.2193, 0], ["Ge", "4a", 0, 0.3138, 0.4578], ["O", "4a", 0, 0.4163, 0.7719], ["O", "8b", 0.0959, 0.1682, 0.4065], ["O", "8b", 0.2481, 0.0146, 0.7236]], "relaxed_in": "r²SCAN", "starting_structure": "a calculated one from the Materials Project"}, "values": {"binding_energy_from_the_valence_band_top_eV": 155.28, "counted_from": "the valence band's top"}, "ground_state": {"method": "r²SCAN", "program": "dft", "energy_above_hull_meV_per_atom": 9, "magnetic_order": "none"}, "notes_on_the_results": {"notes": ["The same calculation in plain r²SCAN gives 157.02 eV. Part of that difference is the core's own, and alike in all of the element's crystals.", "The remaining notes are on the crystal's structure and ground state.", "Learned potentials relaxed some other structures of this formula and put them higher, and DFT didn't calculate them, so one may still be lower.", "Without spin–orbit coupling, a wide gap in r²SCAN of an oxide of Bi is typically within about 10% of the measured edge of absorption."]}, "run_times": {"this_property": ["HSE06 single point (16 atoms, 24 k-points): 28 s on 16 vCPUs (AMD EPYC).", "r²SCAN DFPT permittivity and Born charges with their ground state (16 atoms, 36 k-points, 36-point k-mesh for the density and further k-points of its own for the field's response): 14 s on 16 vCPUs (AMD EPYC).", "pydefect, image-charge correction: 1 s on 4 vCPUs (AMD EPYC).", "HSE06 ΔSCF core-level binding energy from a ground state and a spin-polarised core-hole run (64 atoms, 6 k-points): 13 min on 32 vCPUs (AMD EPYC).", "r²SCAN single point (16 atoms, 24 k-points): 11 s on 4 vCPUs (AMD EPYC).", "r²SCAN ΔSCF core-level binding energy from a ground state and a spin-polarised core-hole run (64 atoms, 6 k-points): 60 s on 16 vCPUs (AMD EPYC).", "Together these used 7.4 vCPU-hours."]}}